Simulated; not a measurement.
{"formula": "CsCu3Zn2V2O10Cl", "space_group": "C2", "property": "electric field gradients and quadrupole couplings", "method": {"name": "r²SCAN+U (U = 3 eV on Cu and 1 eV on V)", "program": "dft", "known_error": "In our tests on 74 crystals, none a known magnet or with a U, 83 quadrupole couplings lay typically 10% from the measured ones, but small ones can be far off, and in four salts with nearly degenerate d orbitals Fe's Mössbauer splittings were mostly 1.6 to 3 times too large."}, "notes": ["The gradients are for atoms at rest. Vzz is the tensor's principal value of largest size. A coupling is the size of eQVzz/h, for the isotope's tabulated quadrupole moment Q (Stone, IAEA, INDC(NDS)-0833, 2021). A site's number counts its element's sites in the structure's order.", "The gradients are those of the magnetic state, whose order, uneven filling of the orbitals or slight distortion can give a site a gradient or an asymmetry that the structure's symmetry forbids. Where it makes a site's atoms differ, the largest is given. An NQR line leaves out the hyperfine field of that order, which would split it.", "The remaining notes are on the crystal's structure and ground state.", "In our tests on ten oxides and oxychlorides of divalent Cu, the gap in r²SCAN with a U missed measured ones by 0.4 eV on average, and was from 1.0 too narrow to 0.4 too wide.", "r²SCAN+U can choose the wrong magnetic order, or give one to a crystal that really has none."], "caution": "The crystal's structure or ground state is in some doubt; see the notes after the results.", "structure": {"cell": {"a": 10.939, "b": 6.402, "c": 8.48, "beta": 90.09}, "sites": [["Cs", "2a", 0, 0, 0], ["Cu", "2b", 0, 0.5259, 0.5], ["Cu", "4c", 0.2429, 0.7657, 0.4997], ["Zn", "4c", 0.1671, 0.5073, 0.2258], ["V", "4c", 0.1683, 0.5078, 0.8017], ["O", "4c", 0.0176, 0.5047, 0.7395], ["O", "4c", 0.1678, 0.5086, 0.4632], ["O", "4c", 0.1706, 0.5082, 0.9985], ["O", "4c", 0.2408, 0.7329, 0.7369], ["O", "4c", 0.2449, 0.2867, 0.7374], ["Cl", "2b", 0, 0.9528, 0.5]], "relaxed_in": "r²SCAN+U (U = 3 eV on Cu and 1 eV on V)", "starting_structure": "a calculated one from the Open Quantum Materials Database"}, "values": {"sites": {"Cs": {"Vzz_1e21_V_per_m2": 0.86, "asymmetry": 0.57, "isotope": "133Cs", "quadrupole_coupling_size_MHz": 0.072, "highest_NQR_line_MHz": 0.015}, "Cu1": {"Vzz_1e21_V_per_m2": -11.2, "asymmetry": 0.23, "Vzz_axis": "along b", "isotope": "63Cu", "quadrupole_coupling_size_MHz": 59.5, "highest_NQR_line_MHz": 30.0}, "Cu2": {"Vzz_1e21_V_per_m2": -10.1, "asymmetry": 0.08, "Vzz_axis": "at 86° to its shortest bond (to O)", "isotope": "63Cu", "quadrupole_coupling_size_MHz": 54.0, "highest_NQR_line_MHz": 27.0}, "Zn": {"Vzz_1e21_V_per_m2": -6.55, "asymmetry": 0.05, "isotope": "67Zn", "quadrupole_coupling_size_MHz": 19.3, "highest_NQR_line_MHz": 5.79}, "V": {"Vzz_1e21_V_per_m2": 2.07, "asymmetry": 0.11, "isotope": "51V", "quadrupole_coupling_size_MHz": 2.61, "highest_NQR_line_MHz": 0.558}, "O1": {"Vzz_1e21_V_per_m2": -3.37, "asymmetry": 0.71, "isotope": "17O", "quadrupole_coupling_size_MHz": 2.08, "highest_NQR_line_MHz": 0.579}, "O2": {"Vzz_1e21_V_per_m2": -4.44, "asymmetry": 0.48, "isotope": "17O", "quadrupole_coupling_size_MHz": 2.75, "highest_NQR_line_MHz": 0.792}, "O3": {"Vzz_1e21_V_per_m2": 3.7, "asymmetry": 0.02, "isotope": "17O", "quadrupole_coupling_size_MHz": 2.29, "highest_NQR_line_MHz": 0.687}, "O4": {"Vzz_1e21_V_per_m2": -3.41, "asymmetry": 0.73, "isotope": "17O", "quadrupole_coupling_size_MHz": 2.11, "highest_NQR_line_MHz": 0.584}, "O5": {"Vzz_1e21_V_per_m2": -3.43, "asymmetry": 0.66, "isotope": "17O", "quadrupole_coupling_size_MHz": 2.13, "highest_NQR_line_MHz": 0.594}, "Cl": {"Vzz_1e21_V_per_m2": -4.57, "asymmetry": 0.14, "isotope": "35Cl", "quadrupole_coupling_size_MHz": 9.04, "highest_NQR_line_MHz": 4.53}}}, "ground_state": {"method": "r²SCAN+U", "program": "dft", "energy_above_hull_meV_per_atom": 11, "magnetic_order": "antiferromagnetic"}, "notes_on_the_results": {"notes": ["By Löwdin's projections, Cu1's d orbitals hold 9.28 electrons, and dxy + dx²−y² − (dxz + dyz)/2 − dz² is −0.60, with z along the axis of Vzz; Cu2's d orbitals hold 9.27 electrons, and dxy + dx²−y² − (dxz + dyz)/2 − dz² is −0.62, with z along the axis of Vzz. These counts move charge from anions to cations, so they compare only between sites with like neighbours, and to about 0.03 electron. A positive imbalance makes Vzz more positive, but uneven p orbitals, which aren't counted, often outweigh it.", "The remaining notes are on the crystal's structure and ground state.", "The crystal's relaxation began in space group P-3m1 with 19 atoms in the primitive cell, and didn't keep that symmetry.", "The electrons with a U may settle in several states, and this is the lowest that a search found in this cell."]}, "run_times": {"this_property": ["r²SCAN+U single point with electric field gradients (38 atoms, 72 k-points, spin-polarised): 64 s on 16 vCPUs (AMD EPYC).", "r²SCAN+U single point (38 atoms, 72 k-points, spin-polarised): 2.1 min on 16 vCPUs (Intel Xeon).", "Together these used 51 vCPU-minutes."]}}